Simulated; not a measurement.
{"series": "Ions by the loss of L from Rh(Me-amd)L (L neutral), in the gas", "what_changes": "the ligand L", "about": "These values are gathered from the members' own records, and the series may have further members that aren't given here. A pair of members is compared in the methods that have both. The methods disagree on it if two put it in opposite orders, each by more than any stated margin, and it's otherwise too close to tell if one is within that margin. Signs are counted likewise. A percentage is null where the mean size is within the margin. Agreement between methods doesn't show that they're right.", "quantities": [{"quantity": "the threshold at 0 K of dissociative ionisation, in eV", "methods_and_checks": ["A threshold is the least energy that an electron has to bring for the parts at rest, with no barrier or resonance calculated, and a negative one means that the step gives out energy. Single points in PySCF, in a triple-zeta basis with diffuse functions (quadruple zeta for CCSD(T)), on ωB97X-D3(BJ) structures, with a shared spin–orbit shift and, unless the value is vertical, zero-point energy. A member may never have been made. Each ion has the lowest form that any start reached. Other isomers weren't searched for, and may lie lower. The check that follows covers only the members that are marked as within it. On 16 measured thresholds of dissociative ionisation (of halomethanes, three hydrides and three carbonyls), ωB97M-V is off by a mean of 0.25 eV (2.1%), which passes the limit of 3% that was set beforehand, as do its trends."], "members": [{"member": "e⁻ + Rh(Me-amd)(cod) → Rh(Me-amd)⁺ + cod + 2 e⁻ (L = cod, 1,5-cyclooctadiene)", "ωB97M-V": 9.83, "PBE0-D3(BJ)": 9.95, "r²SCAN-D4": 10.19, "B2GP-PLYP-D3(BJ)": 10.51}, {"member": "e⁻ + Rh(Me-amd)(C2H4) → Rh(Me-amd)⁺ + C2H4 + 2 e⁻ (L = C2H4, ethylene)", "ωB97M-V": 8.15, "PBE0-D3(BJ)": 8.21, "r²SCAN-D4": 8.31, "B2GP-PLYP-D3(BJ)": 8.48}, {"member": "e⁻ + Rh(Me-amd)(CO) → Rh(Me-amd)⁺ + CO + 2 e⁻ (L = CO, carbonyl)", "ωB97M-V": 8.44, "PBE0-D3(BJ)": 8.69, "r²SCAN-D4": 8.9, "B2GP-PLYP-D3(BJ)": 8.97}], "agreement": {"margin": 0.05, "all methods": {"on_each_member's_sign": {"agree": 3, "disagree": 0}, "on_each_pair's_order": {"agree": 3, "disagree": 0}}, "PBE0-D3(BJ) against ωB97M-V": {"on_each_member's_sign": {"agree": 3, "disagree": 0}, "on_each_pair's_order": {"agree": 3, "disagree": 0}, "mean_difference": 0.143, "mean_absolute_difference_as_percent_of_the_mean_size": 1.6, "mean_absolute_difference_in_changes_between_members_as_percent_of_their_mean_size": 11.3}, "r²SCAN-D4 against ωB97M-V": {"on_each_member's_sign": {"agree": 3, "disagree": 0}, "on_each_pair's_order": {"agree": 3, "disagree": 0}, "mean_difference": 0.327, "mean_absolute_difference_as_percent_of_the_mean_size": 3.7, "mean_absolute_difference_in_changes_between_members_as_percent_of_their_mean_size": 17.9}, "B2GP-PLYP-D3(BJ) against ωB97M-V": {"on_each_member's_sign": {"agree": 3, "disagree": 0}, "on_each_pair's_order": {"agree": 3, "disagree": 0}, "mean_difference": 0.513, "mean_absolute_difference_as_percent_of_the_mean_size": 5.8, "mean_absolute_difference_in_changes_between_members_as_percent_of_their_mean_size": 20.8}}}, {"quantity": "the threshold at 0 K of dissociative attachment, with the electron on what remains, in eV", "methods_and_checks": ["A threshold is the least energy that an electron has to bring for the parts at rest, with no barrier or resonance calculated, and a negative one means that the step gives out energy. Single points in PySCF, in a triple-zeta basis with diffuse functions (quadruple zeta for CCSD(T)), on ωB97X-D3(BJ) structures, with a shared spin–orbit shift and, unless the value is vertical, zero-point energy. A member may never have been made. Each ion has the lowest form that any start reached. Other isomers weren't searched for, and may lie lower. Thresholds of attachment aren't checked against measurements."], "members": [{"member": "e⁻ + Rh(Me-amd)(cod) → Rh(Me-amd)⁻ + cod (L = cod, 1,5-cyclooctadiene)", "note": "The methods disagree on the spin of Rh(Me-amd)⁻: the doublet is lower in ωB97M-V, by up to 0.03 eV. The relaxed Rh(Me-amd)⁻ is taken as the quartet in every method.", "ωB97M-V": 3.28, "PBE0-D3(BJ)": 3.38, "r²SCAN-D4": 3.64, "B2GP-PLYP-D3(BJ)": 3.91}, {"member": "e⁻ + Rh(Me-amd)(C2H4) → Rh(Me-amd)⁻ + C2H4 (L = C2H4, ethylene)", "note": "The methods disagree on the spin of Rh(Me-amd)⁻: the doublet is lower in ωB97M-V, by up to 0.03 eV. The relaxed Rh(Me-amd)⁻ is taken as the quartet in every method.", "ωB97M-V": 1.6, "PBE0-D3(BJ)": 1.64, "r²SCAN-D4": 1.75, "B2GP-PLYP-D3(BJ)": 1.88}, {"member": "e⁻ + Rh(Me-amd)(CO) → Rh(Me-amd)⁻ + CO (L = CO, carbonyl)", "note": "The methods disagree on the spin of Rh(Me-amd)⁻: the doublet is lower in ωB97M-V, by up to 0.03 eV. The relaxed Rh(Me-amd)⁻ is taken as the quartet in every method.", "ωB97M-V": 1.89, "PBE0-D3(BJ)": 2.12, "r²SCAN-D4": 2.34, "B2GP-PLYP-D3(BJ)": 2.37}], "agreement": {"margin": 0.05, "all methods": {"on_each_member's_sign": {"agree": 3, "disagree": 0}, "on_each_pair's_order": {"agree": 3, "disagree": 0}}, "PBE0-D3(BJ) against ωB97M-V": {"on_each_member's_sign": {"agree": 3, "disagree": 0}, "on_each_pair's_order": {"agree": 3, "disagree": 0}, "mean_difference": 0.123, "mean_absolute_difference_as_percent_of_the_mean_size": 5.5, "mean_absolute_difference_in_changes_between_members_as_percent_of_their_mean_size": 11.3}, "r²SCAN-D4 against ωB97M-V": {"on_each_member's_sign": {"agree": 3, "disagree": 0}, "on_each_pair's_order": {"agree": 3, "disagree": 0}, "mean_difference": 0.32, "mean_absolute_difference_as_percent_of_the_mean_size": 14.2, "mean_absolute_difference_in_changes_between_members_as_percent_of_their_mean_size": 17.9}, "B2GP-PLYP-D3(BJ) against ωB97M-V": {"on_each_member's_sign": {"agree": 3, "disagree": 0}, "on_each_pair's_order": {"agree": 3, "disagree": 0}, "mean_difference": 0.463, "mean_absolute_difference_as_percent_of_the_mean_size": 20.5, "mean_absolute_difference_in_changes_between_members_as_percent_of_their_mean_size": 20.8}}}]}